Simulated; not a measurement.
{"formula": "CdTi(PO4)2", "space_group": "C2/m", "property": "relaxed structure and formation energy", "method": {"name": "r²SCAN", "program": "dft", "known_error": "On oxides and halides in our tests, it missed measured formation enthalpies by 0.07 eV per atom and volumes by 1% on average. Its competing phases and elements may have used any of our builds. Put on one zero, their energies agreed within 0.13 meV per atom in nine of ten, but about one magnetic run in fifty ended in another state."}, "notes": ["A learned potential took the relaxation's first steps, and DFT finished it. No distortion of lower symmetry was looked for, except any that an order of spins or orbitals brings, so the crystal may be unstable against one.", "The hull is built from a list of measured and predicted phases of these elements, in the same method. Most of those were relaxed by a learned potential and then loosely by DFT, which in a few left the potential's cell as it was.", "In our tests the cohesive energies of 22 transition metals missed by 0.4 eV per atom on average, and a compound carries its elements' errors in proportion.", "A label such as O1 counts that element's sites, in the structure's order.", "Through its 6 O, Cd shares edges with 2 Ti, and corners with 6 P. Through its 6 O, Ti shares edges with 2 Cd, and corners with 6 P. Through its 4 O, P shares corners with 3 Cd and 3 Ti.", "Our list of phases has no other structure of this formula, so none was compared.", "The gap in r²SCAN is typically 20 to 30% too narrow, by our tests."], "structure": {"cell": {"a": 8.04, "b": 5.263, "c": 6.865, "beta": 91.92}, "sites": [["Cd", "2a", 0, 0, 0], ["Ti", "2c", 0, 0, 0.5], ["P", "4i", 0.3482, 0, 0.2696], ["O", "4i", 0.2264, 0, 0.4374], ["O", "4i", 0.2645, 0, 0.0708], ["O", "8j", 0.0396, 0.2599, 0.706]], "relaxed_in": "r²SCAN", "before_relaxation": {"source": "a calculated one from the Alexandria database", "space_group": "C2/m", "cell": {"a": 8.207, "b": 5.304, "c": 7.043, "beta": 93.02}, "sites": [["Cd", "2a", 0, 0, 0], ["Ti", "2c", 0, 0, 0.5], ["P", "4i", 0.3427, 0, 0.2729], ["O", "4i", 0.2214, 0, 0.434], ["O", "4i", 0.2591, 0, 0.0756], ["O", "8j", 0.0461, 0.2604, 0.7023]]}}, "values": {"formation_energy_eV_per_atom": -2.511, "energy_above_hull_meV_per_atom": 5, "cohesive_energy_eV_per_atom": 5.45, "band_gap_eV": 2.59, "gap_is_direct": false, "least_direct_gap_eV": 2.62, "density_g_per_cm3": 4.01, "volume_Å3_per_atom": 12.1, "magnetic_order": "none", "dimensions_of_bonding": 3, "is_polar": false, "nearest_neighbours_Å": {"P–O": 1.5, "Ti–O": 1.88, "Cd–O": 2.17}, "neighbours": {"Cd": "6 O (2 at 2.17 and 4 at 2.47 Å, the nearest two 180° apart)", "Ti": "6 O (2 at 1.88 and 4 at 1.99 Å) [TiO₆ octahedron]", "P": "4 O (1 at 1.50, 1 at 1.54 and 2 at 1.56 Å)", "O1": "1 P at 1.54 Å and 1 Ti at 1.88 Å (P–O–Ti 145°)", "O2": "1 P at 1.50 Å and 1 Cd at 2.17 Å (P–O–Cd 128°)", "O3": "1 P at 1.56 Å, 1 Ti at 1.99 Å (P–O–Ti 136°) and 1 Cd at 2.47 Å"}, "shortest_distances_of_other_pairs_Å": {"Cd–Ti": 3.43}, "lowest_mixture_of_other_formulas": [{"formula": "Ti2O(PO4)2", "space_group": "C2/m", "share_of_atoms": 0.542, "formation_energy_eV_per_atom": -2.845, "structure_is_by_analogy": true}, {"formula": "Cd2P2O7", "space_group": "P-1", "share_of_atoms": 0.458, "formation_energy_eV_per_atom": -2.128, "structure_is_from": "the Materials Project"}], "energy_above_that_mixture_meV_per_atom": 5}, "notes_on_the_results": {"notes": ["The formation energy is relative to hcp Cd, ω-Ti (lower in r²SCAN than its usual form), black P (measured enthalpies usually start from red P or else from white P, which lies higher) and O₂ molecules.", "No moments survive from a start with parallel spins.", "The band gap is indirect, from the zone-boundary point k = (1, 0, 0) to Γ. The least direct gap lies at the zone-boundary point k = (1, 0, 0). Here k is in the reciprocal axes of the conventional cell."]}, "run_times": {"relaxation_and_ground_state": ["The learned potential PET-MAD, first guess at the structure, which DFT may not use (12 atoms): 15 s on 4 vCPUs (AMD EPYC).", "r²SCAN single point, 2 runs (12 atoms): 22 s (60 k-points, spin-polarised) and 31 s (288 k-points) on 4 vCPUs (Intel Xeon).", "r²SCAN relaxation (12 atoms, 60 k-points, 6 steps): 12 s on 4 vCPUs (Intel Xeon).", "r²SCAN single point with band energies (12 atoms, 60 k-points, bands at 125 k-points): 7 s on 16 vCPUs (Intel Xeon).", "r²SCAN single point with band energies (12 atoms, 60 k-points, bands at 10 k-points): 13 s on 4 vCPUs (Intel Xeon).", "Together these used 8.1 vCPU-minutes."]}}